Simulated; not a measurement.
{"formula": "Sc2Co21B6", "space_group": "Fm-3m", "property": "phonon spectrum", "method": {"name": "harmonic phonons by finite displacements in r²SCAN", "program": "The DFT code for the forces and phonopy 4.13 for the interpolation, with our own scripts for the force constants and sums", "known_error": "In our tests on crystals that r²SCAN makes magnetic metals, the highest optical frequency at Γ, without any longitudinal shift, was typically 4% from the measured one and at worst 19% (12 crystals), but it gave a stable ferromagnet (hcp Co) a large imaginary mode in two programs."}, "notes": ["The force constants are from frozen waves at 3 distinct wavevectors, on a superlattice that is at least 14 Å across.", "The electrons are smeared by 0.15 eV, which weakens any anomaly that comes from the Fermi surface.", "The sums over the modes are given whether or not the crystal survives to each temperature, and leave out anharmonicity, thermal expansion, the electrons' part and the spins' part.", "The k-points can move a metal's low modes far: in our tests a denser mesh raised one by half in one metal, and made a large imaginary one real in another.", "An instability that the Fermi surface causes between the calculated wavevectors could be missed, as could a weak one to a uniform strain.", "The Debye temperature is that of a Debye spectrum with the same mean frequency, and can lie far from the usual one, which rests on the sound waves.", "The dispersion's lines are in the reciprocal axes of the conventional cell, and run from Γ up to the wave that doubles the primitive cell. A point with * is interpolated, which is least sure for the lowest branches, and can make a real mode imaginary.", "The remaining notes are on the crystal's structure and ground state.", "r²SCAN puts the magnetic metals Cr, Fe and Co too low in energy beside many of their compounds, so one that has been made can seem unstable, most of all where that element is among its competing phases.", "r²SCAN can give a metal moments that are too large, or that the real one lacks, and can choose the wrong order."], "caution": "Some of these results are doubtful; see the notes after them.", "values": {"has_imaginary_modes": false, "highest_frequency_cm-1": 565, "optical_frequencies_at_gamma_cm-1": [110, 110, 110, 143, 143, 143, 144, 144, 144, 162, 162, 162, 164, 167, 167, 182, 182, 186, 186, 186, 190, 190, 190, 196, 196, 196, 201, 201, 201, 207, 207, 207, 211, 211, 211, 219, 219, 219, 219, 221, 221, 225, 225, 225, 230, 232, 246, 246, 254, 254, 254, 262, 266, 266, 266, 274, 274, 274, 275, 275, 275, 279, 279, 279, 279, 279, 452, 453, 453, 453, 477, 477, 530, 530, 530, 547, 547, 547, 557, 557, 557, 559, 559, 559], "frequencies_at_zone_boundary_cm-1": {"L": [84, 84, 86, 86, 109, 124, 124, 131, 148, 148, 150, 152, 155, 155, 160, 161, 163, 163, 166, 166, 178, 178, 178, 186, 186, 188, 196, 197, 197, 202, 202, 202, 205, 205, 209, 209, 210, 210, 213, 215, 218, 218, 221, 221, 222, 231, 231, 234, 234, 234, 246, 249, 251, 252, 254, 254, 262, 264, 264, 272, 272, 274, 274, 276, 281, 288, 288, 291, 291, 441, 458, 458, 463, 480, 480, 529, 539, 539, 541, 541, 545, 558, 558, 558, 560, 561, 561], "X": [92, 100, 100, 106, 106, 122, 122, 131, 135, 136, 136, 150, 158, 162, 162, 162, 165, 165, 167, 169, 172, 172, 186, 188, 195, 195, 196, 200, 200, 200, 200, 202, 203, 203, 206, 210, 211, 211, 211, 211, 212, 213, 221, 221, 221, 228, 235, 235, 235, 236, 237, 244, 244, 258, 259, 259, 263, 263, 267, 271, 273, 275, 276, 276, 276, 285, 285, 287, 303, 438, 462, 462, 467, 470, 487, 533, 538, 538, 540, 543, 543, 554, 554, 560, 560, 565, 565]}, "dispersion_cm-1": {"(ζ, 0, 0)": {"ζ = 0": [0, 0, 0, 110, 110, 110, 143, 143, 143, 144, 144, 144, 162, 162, 162, 164, 167, 167, 182, 182, 186, 186, 186, 190, 190, 190, 196, 196, 196, 201, 201, 201, 207, 207, 207, 211, 211, 211, 219, 219, 219, 219, 221, 221, 225, 225, 225, 230, 232, 246, 246, 254, 254, 254, 262, 266, 266, 266, 274, 274, 274, 275, 275, 275, 279, 279, 279, 279, 279, 452, 453, 453, 453, 477, 477, 530, 530, 530, 547, 547, 547, 557, 557, 557, 559, 559, 559], "ζ = 1/2*": [55, 55, 95, 109, 109, 113, 122, 138, 138, 139, 146, 146, 153, 153, 156, 165, 166, 168, 173, 178, 178, 182, 187, 191, 191, 193, 196, 196, 198, 199, 204, 204, 207, 207, 207, 208, 211, 211, 211, 216, 217, 217, 217, 221, 226, 232, 232, 232, 235, 236, 243, 248, 248, 256, 262, 264, 264, 265, 265, 267, 270, 276, 276, 276, 278, 283, 283, 287, 293, 441, 457, 457, 462, 475, 482, 532, 534, 534, 543, 545, 545, 556, 556, 559, 559, 562, 562], "ζ = 1": [92, 100, 100, 106, 106, 122, 122, 131, 135, 136, 136, 150, 158, 162, 162, 162, 165, 165, 167, 169, 172, 172, 186, 188, 195, 195, 196, 200, 200, 200, 200, 202, 203, 203, 206, 210, 211, 211, 211, 211, 212, 213, 221, 221, 221, 228, 235, 235, 235, 236, 237, 244, 244, 258, 259, 259, 263, 263, 267, 271, 273, 275, 276, 276, 276, 285, 285, 287, 303, 438, 462, 462, 467, 470, 487, 533, 538, 538, 540, 543, 543, 554, 554, 560, 560, 565, 565]}, "(ζ, ζ, 0)": {"ζ = 0": [0, 0, 0, 110, 110, 110, 143, 143, 143, 144, 144, 144, 162, 162, 162, 164, 167, 167, 182, 182, 186, 186, 186, 190, 190, 190, 196, 196, 196, 201, 201, 201, 207, 207, 207, 211, 211, 211, 219, 219, 219, 219, 221, 221, 225, 225, 225, 230, 232, 246, 246, 254, 254, 254, 262, 266, 266, 266, 274, 274, 274, 275, 275, 275, 279, 279, 279, 279, 279, 452, 453, 453, 453, 477, 477, 530, 530, 530, 547, 547, 547, 557, 557, 557, 559, 559, 559], "ζ = 1/2*": [71, 75, 105, 105, 110, 120, 121, 129, 136, 139, 141, 148, 151, 155, 159, 163, 169, 171, 172, 174, 177, 178, 185, 185, 188, 192, 194, 198, 199, 201, 202, 202, 205, 206, 207, 209, 210, 210, 211, 213, 214, 217, 219, 221, 228, 230, 231, 232, 239, 239, 240, 245, 246, 252, 254, 259, 262, 267, 267, 268, 268, 276, 276, 277, 282, 283, 287, 293, 293, 440, 458, 460, 462, 479, 480, 534, 534, 537, 542, 542, 544, 557, 557, 560, 560, 560, 563], "ζ = 1": [92, 100, 100, 106, 106, 122, 122, 131, 135, 136, 136, 150, 158, 162, 162, 162, 165, 165, 167, 169, 172, 172, 186, 188, 195, 195, 196, 200, 200, 200, 200, 202, 203, 203, 206, 210, 211, 211, 211, 211, 212, 213, 221, 221, 221, 228, 235, 235, 235, 236, 237, 244, 244, 258, 259, 259, 263, 263, 267, 271, 273, 275, 276, 276, 276, 285, 285, 287, 303, 438, 462, 462, 467, 470, 487, 533, 538, 538, 540, 543, 543, 554, 554, 560, 560, 565, 565]}, "(ζ, ζ, ζ)": {"ζ = 0": [0, 0, 0, 110, 110, 110, 143, 143, 143, 144, 144, 144, 162, 162, 162, 164, 167, 167, 182, 182, 186, 186, 186, 190, 190, 190, 196, 196, 196, 201, 201, 201, 207, 207, 207, 211, 211, 211, 219, 219, 219, 219, 221, 221, 225, 225, 225, 230, 232, 246, 246, 254, 254, 254, 262, 266, 266, 266, 274, 274, 274, 275, 275, 275, 279, 279, 279, 279, 279, 452, 453, 453, 453, 477, 477, 530, 530, 530, 547, 547, 547, 557, 557, 557, 559, 559, 559], "ζ = 1/4*": [45, 45, 87, 106, 106, 118, 124, 134, 134, 144, 147, 147, 156, 156, 159, 167, 167, 171, 171, 175, 183, 183, 188, 190, 190, 190, 196, 196, 196, 201, 204, 204, 206, 206, 207, 211, 211, 212, 212, 214, 214, 217, 221, 221, 226, 229, 229, 232, 239, 240, 240, 252, 253, 253, 255, 260, 265, 266, 266, 272, 272, 274, 274, 276, 281, 283, 283, 288, 288, 444, 455, 455, 461, 478, 478, 530, 533, 533, 545, 545, 545, 558, 558, 558, 559, 559, 559], "ζ = 1/2": [84, 84, 86, 86, 109, 124, 124, 131, 148, 148, 150, 152, 155, 155, 160, 161, 163, 163, 166, 166, 178, 178, 178, 186, 186, 188, 196, 197, 197, 202, 202, 202, 205, 205, 209, 209, 210, 210, 213, 215, 218, 218, 221, 221, 222, 231, 231, 234, 234, 234, 246, 249, 251, 252, 254, 254, 262, 264, 264, 272, 272, 274, 274, 276, 281, 288, 288, 291, 291, 441, 458, 458, 463, 480, 480, 529, 539, 539, 541, 541, 545, 558, 558, 558, 560, 561, 561]}}, "density_of_states": {"bin_width_cm-1": 40, "percent_of_modes": [0, 1, 5, 10, 17, 24, 16, 5, 0, 0, 1, 5, 1, 11, 3]}, "mean_frequency_cm-1": 269, "mean_frequency_by_element_cm-1": {"Sc": 239, "Co": 210, "B": 486}, "debye_temperature_of_the_mean_frequency_K": 517, "widest_gap_cm-1": 135, "branch_groups": [{"branches": 69, "range_cm-1": [0, 303], "kinetic_energy_percent": {"Co": 88}}, {"branches": 6, "range_cm-1": [438, 487], "kinetic_energy_percent": {"B": 85, "Co": 15}}, {"branches": 6, "range_cm-1": [529, 547], "kinetic_energy_percent": {"B": 92}}, {"branches": 6, "range_cm-1": [554, 565], "kinetic_energy_percent": {"B": 91}}], "zero_point_energy_meV_per_atom": 50.1, "vibrational_free_energy_meV_per_atom": {"50 K": 50, "100 K": 48, "200 K": 37, "298 K": 18, "600 K": -83, "1000 K": -274}, "vibrational_entropy_J_per_K_mol_atoms": {"50 K": 1.0, "100 K": 5.4, "200 K": 15.5, "298 K": 23.4, "600 K": 39.4, "1000 K": 51.8}, "isochoric_heat_capacity_J_per_K_mol_atoms": {"50 K": 2.9, "100 K": 10.4, "200 K": 18.3, "298 K": 21.3, "600 K": 23.9, "1000 K": 24.6}, "isochoric_specific_heat_at_298_K_J_per_g_K": 0.444, "mean_on_site_force_constant_N_per_m": {"Sc": 161, "Co": 173, "B": 158}, "rms_displacement_along_one_axis_at_298_K_Å": {"Sc": 0.068, "Co": 0.067, "B": 0.079}, "rms_displacement_along_one_axis_at_0_K_Å": {"Sc": 0.042, "Co": 0.039, "B": 0.06}}, "structure": {"cell": {"a": 10.526}, "sites": [["Sc", "8c", 0.25, 0.25, 0.25], ["Co", "4a", 0, 0, 0], ["Co", "32f", 0.3868, 0.3868, 0.3868], ["Co", "48h", 0, 0.1719, 0.1719], ["B", "24e", 0.2684, 0, 0]], "relaxed_in": "r²SCAN", "starting_structure": "a calculated one from the Materials Project"}, "ground_state": {"method": "r²SCAN", "program": "dft", "energy_above_hull_meV_per_atom": 43, "magnetic_order": "ferromagnetic"}, "notes_on_the_results": {"notes": ["Those differ slightly, which adds to the error of any difference between the runs, and can by itself fail a check.", "The zone's boundary is listed only where a wave doubles the cell. The softest mode there has 95% of its kinetic energy on Co, and moves the atoms mostly across the wavevector. Co moves furthest.", "The forces are those of its calculated ferromagnetic order at 0 K."]}, "run_times": {"this_property": ["r²SCAN single point, 2 runs (29 atoms, 8×8×8 k-mesh, spin-polarised): 75 s to 12 min each on 16 vCPUs (Intel Xeon).", "r²SCAN single point, 20 runs (spin-polarised): from 5.4 min (29 atoms, 8×8×8 k-mesh) to 34 min (58 atoms, 256 k-points) on 32 vCPUs, summing to 5.9 h.", "r²SCAN single point, 4 runs (58 atoms, 256 k-points, spin-polarised): 2.8 to 3.6 h each on 32 vCPUs (Intel Xeon), summing to 13 h.", "phonopy, phonon spectrum and thermal properties from given force constants (29 atoms): 2 s on 4 vCPUs (Intel Xeon).", "phonopy, phonon density of states from given force constants (29 atoms): 2 s on 4 vCPUs (Intel Xeon).", "phonopy, phonon dispersion from given force constants (29 atoms): 1 s on 4 vCPUs (Intel Xeon).", "Together these used 601 vCPU-hours."]}}